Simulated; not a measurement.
{"formula": "BaTmFe4O7", "space_group": "P2_1", "property": "electronic permittivity and Born charges", "method": {"name": "HSE06 perturbation theory, with the ions held, on the structure from r²SCAN+U (U = 2.5 eV on Fe), in its magnetic order", "program": "our DFT code", "known_error": "In our tests of HSE06 on 15 magnetic insulators, beside four in which it gave no value or didn't finish, the electronic permittivity was typically 6% from the measured one, and no crystal's mean error was much over 10%, except in two compounds of Eu, whose values were 20 and 51% too high, but no tested crystal had 4f in the core."}, "notes": ["The indices and the reflectance, at normal incidence, hold well below the gap and above the vibrations, and the polarisability is by Clausius and Mossotti's relation. A single permittivity is a mean over directions, and the single index and the reflectance follow from the mean electronic permittivity. The principal indices are listed lowest first, and the birefringence is their spread.", "Tensors have x along a and y in the plane of a and b, and a Born tensor is that of the atom at its site's listed position, with a row for each direction of the field. An element's sites are numbered in the structure's order.", "The structure's stability wasn't tested in HSE06.", "The remaining notes are on the crystal's structure and ground state.", "Tm is calculated as trivalent, with its 4f electrons held in the core, so their moment and levels are left out. Its PAW file is pslibrary's, regenerated with an added f projector that was set by agreement with VASP.", "Tm's empty 4f level may really lie below the conduction band, and narrow the gap.", "In our tests on oxides, the gap in r²SCAN with a U missed measured ones by 0.5 eV on average, and was about as often too wide as too narrow.", "r²SCAN+U can choose the wrong magnetic order, or give one to a crystal that really has none.", "With a U, an order of the d orbitals can distort a crystal far more than it really does."], "caution": "The crystal's structure or ground state is in some doubt; see the notes after the results.", "values": {"electronic_permittivity": 4.4, "refractive_index": 2.1, "principal_refractive_indices": [2.073, 2.101, 2.12], "birefringence": 0.048, "reflectance_below_the_gap": 0.126, "electronic_polarisability_Å3_per_formula_unit": 22.6, "electronic_permittivity_tensor": [[4.41, 0, 0.1], [0, 4.41, 0], [0.1, 0, 4.38]], "born_charges_e": [{"site": "Ba", "mean": 2.74, "tensor": [[2.74, 0.07, -0.09], [-0.07, 2.87, -0.14], [0.19, -0.04, 2.61]]}, {"site": "Tm", "mean": 4.24, "tensor": [[4.17, -0.14, 0.19], [-0.23, 4.14, 0.07], [-0.07, -0.15, 4.42]]}, {"site": "Fe1", "mean": 2.99, "tensor": [[3.26, -0.33, 0.08], [-0.48, 3.07, -0.09], [0.19, -0.18, 2.62]]}, {"site": "Fe2", "mean": 2.2, "tensor": [[1.97, 0.13, -0.22], [0.22, 2.29, 0.01], [-0.1, 0.13, 2.34]]}, {"site": "Fe3", "mean": 1.93, "tensor": [[1.86, 0.57, -0.28], [0.18, 1.69, 0.33], [-0.09, 0.59, 2.24]]}, {"site": "Fe4", "mean": 2.16, "tensor": [[2.25, 0.17, 0.17], [0.03, 2.15, 0.07], [-0.08, 0.08, 2.09]]}, {"site": "O1", "mean": -2.36, "tensor": [[-2.26, -0.09, -0.43], [-0.05, -2.11, 0.41], [-0.64, 0.47, -2.72]]}, {"site": "O2", "mean": -2.16, "tensor": [[-2.11, -0.02, 0.37], [0.24, -1.86, 0.07], [0.43, 0.12, -2.5]]}, {"site": "O3", "mean": -2.28, "tensor": [[-1.68, 0.13, 0.03], [0, -2.84, -0.09], [0.1, -0.06, -2.31]]}, {"site": "O4", "mean": -2.46, "tensor": [[-2.56, -0.24, -0.13], [-0.5, -2.5, 0.11], [0.04, -0.12, -2.32]]}, {"site": "O5", "mean": -2.31, "tensor": [[-2.47, -0.15, 0.02], [-0.22, -2.87, 0.07], [0.26, 0.07, -1.6]]}, {"site": "O6", "mean": -2.27, "tensor": [[-2.57, 0.49, -0.21], [-0.04, -1.84, -0.03], [-0.66, 0.07, -2.4]]}, {"site": "O7", "mean": -2.42, "tensor": [[-2.59, -0.25, 0.52], [-0.25, -2.19, 0.01], [0.44, -0.31, -2.48]]}]}, "structure": {"cell": {"a": 6.247, "b": 9.094, "c": 6.261, "beta": 90.95}, "sites": [["Ba", "2a", 0.2317, 0, 0.2645], ["Tm", "2a", 0.2453, 0.2525, 0.7506], ["Fe", "2a", 0.0084, 0.8734, 0.7674], ["Fe", "2a", 0.2473, 0.6267, 0.4969], ["Fe", "2a", 0.2834, 0.6305, 0.9736], ["Fe", "2a", 0.496, 0.8714, 0.7343], ["O", "2a", 0.0294, 0.2425, 0.4625], ["O", "2a", 0.0424, 0.7763, 0.0354], ["O", "2a", 0.2204, 0.494, 0.7417], ["O", "2a", 0.2376, 0.4955, 0.2337], ["O", "2a", 0.2434, 0.0024, 0.7219], ["O", "2a", 0.438, 0.2216, 0.0487], ["O", "2a", 0.4637, 0.7757, 0.4384]], "relaxed_in": "r²SCAN+U (U = 2.5 eV on Fe)", "starting_structure": "a calculated one from the Materials Project"}, "ground_state": {"method": "r²SCAN+U", "program": "our DFT code", "energy_above_hull_meV_per_atom": 36, "magnetic_order_without_4f_moments": "ferrimagnetic", "kind_of_order_is_decided_in_this_method": false}, "notes_on_the_results": {"notes": ["The remaining notes are on the crystal's structure and ground state.", "The crystal's relaxation began in space group I-4 with 13 atoms in the primitive cell, and didn't keep that symmetry.", "The lowest calculated mixture of competing phases rests on the fitted energy of Fe, with which that metal's compounds are usually off by 0.1 eV for each of its atoms, and seldom by over 0.3. Alloys and other metal-rich compounds of Fe are left out in r²SCAN+U, and one of them might lower the mixture.", "The magnetic order is undecided, since the runs disagree on how the lowest states rank.", "Against the structure on which the magnetic orders were first compared, the lowest one's relaxation strains the crystal by up to 2.7% and shifts atoms by up to 0.19 Å."]}, "run_times": {"this_property": ["Our DFT code, HSE06 single point (26 atoms, 16 k-points, spin-polarised): 11 min on 16 vCPUs (Intel Xeon).", "Our DFT code, HSE06 DFPT permittivity and Born charges with their ground state (26 atoms, 16 k-points, spin-polarised): 1.9 h on 32 vCPUs (Intel Xeon).", "Together these used 63 vCPU-hours."]}}